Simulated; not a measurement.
{"formula": "CsNpZrTe5", "space_group": "Pmma", "property": "magnetic ground state among collinear orders", "method": {"name": "r²SCAN+rVV10", "program": "dft", "known_error": "On compounds of Ce, Yb and the actinides in our tests, it told rightly whether a magnet has a net moment or is an antiferromagnet in 29 of 41, and gave moments to 30 of 43 that have no magnetic order."}, "notes": ["The moments are spins alone, and a site's is that within a sphere whose radius is about 0.4 of its atom's shortest bond.", "A label such as Te1 counts that element's sites, in the structure's order.", "The values with spin–orbit coupling rest on a further run, with no atom moved and the spins started along c. All the others leave it out. A small change in an actinide's spin doesn't show that the coupling matters little.", "A partly filled 5f shell has several states in r²SCAN, and a calculation can end in one that is up to 0.1 eV per atom above the lowest, with another gap and another ranking of the magnetic orders. In our tests, r²SCAN's volumes for metals with moments on uranium, plutonium or americium ran from 6% too small to 15% too large.", "The moments on neptunium are the spins alone, without the orbital moment, which opposes the spin and is usually as large or larger. The real moments on neptunium, and their order, may be quite different, and in many such metals they vanish.", "DFT can miss strong correlation in the 5f bands of neptunium, so the real states at the Fermi level may be quite different.", "r²SCAN+rVV10 can give a metal moments that are too large, or that the real one lacks, and can choose the wrong order."], "caution": "Some of these results are doubtful; see the notes after them.", "values": {"magnetic_order": "antiferromagnetic", "kind_of_order_is_decided_in_this_method": true, "net_moment_μB_per_formula_unit": 0.0, "site_moments_μB": {"Np": [3.65, -3.65], "Zr": [0.05, -0.05], "Te1": [0.04, -0.04], "Te2": [0.09, -0.09], "Te3": [0.04, -0.04]}, "with_spin_orbit": {"sizes_of_spin_moments_μB": {"Np": 3.45, "Te": 0.08}}, "without_it_on_the_same_k_points": {"sizes_of_spin_moments_μB": {"Np": 3.63, "Te": {"from": 0.06, "to": 0.17}}}, "list_of_orders": [{"order": "the ground state's order (spins opposed in none of the Np–Np pairs at 4.72 Å, none at 6.30 Å, none at 7.94 Å and all at 8.29 Å)", "energy_meV_per_magnetic_atom": -2.4}, {"order": "parallel spins", "energy_meV_per_magnetic_atom": 0}, {"order": "spins opposed in none of the Np–Np pairs at 4.72 Å, none at 6.30 Å, all at 7.94 Å and all at 8.29 Å", "energy_meV_per_magnetic_atom": 0.4}, {"order": "spins opposed in half of the Np–Np pairs at 4.72 Å, all at 6.30 Å, half at 7.94 Å and none at 8.29 Å", "energy_meV_per_magnetic_atom": 0.4}, {"order": "spins opposed in all of the Np–Np pairs at 4.72 Å, none at 6.30 Å, none at 7.94 Å and none at 8.29 Å", "energy_meV_per_magnetic_atom": 25}]}, "structure": {"cell": {"a": 6.335, "b": 8.222, "c": 10.829}, "sites": [["Cs", "2e", 0.25, 0, 0.2129], ["Np", "2f", 0.25, 0.5, 0.6632], ["Zr", "2b", 0, 0.5, 0], ["Te", "2f", 0.25, 0.5, 0.2238], ["Te", "4h", 0, 0.2448, 0.5], ["Te", "4k", 0.25, 0.247, 0.8837]], "relaxed_in": "r²SCAN+rVV10", "starting_structure": "a guess, made by putting other elements into another crystal's structure, and relaxing or resizing it with learned potentials"}, "ground_state": {"method": "r²SCAN+rVV10", "program": "dft", "energy_above_hull_meV_per_atom": 18}, "notes_on_the_results": {"notes": ["By their coarse meshes of k-points, the list's energies can be several meV off.", "Spins are parallel out to 7.95 Å, and opposed in all of the Np–Np pairs at 8.22 Å and in all at 9.49 Å. The spins form alternating (010) layers, 8.2 Å apart.", "This is the lowest state found from ten collinear starts. The list's distances and energies, per Np, are from rougher runs with fewer k-points, on the structure relaxed from parallel spins. With the two compared states relaxed and with the full k-points, this state lies 7.6 meV per Np below parallel spins. The list leaves out further states, from +5.4 up."]}}